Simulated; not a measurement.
{"series": "Binding of CH₄N₂S, to give M(II) with 1 × thiourea, at a net charge of +2", "what_changes": "the element M", "about": "These values are gathered from the members' own records, and the series may have further members that aren't given here. A pair of members is compared in the methods that have both. The methods disagree on it if two put it in opposite orders, each by more than any stated margin, and it's otherwise too close to tell if one is within that margin. Signs are counted likewise. A percentage is null where the mean size is within the margin. Agreement between methods doesn't show that they're right.", "quantities": [{"quantity": "log₁₀ K of binding, with 12 outer waters", "methods_and_checks": ["Single points in def2-TZVPD and SMD water, with any CCSD(T) in a local approximation (DLPNO) and near its basis limit, on B3LYP-D4's structures and vibrations of the lowest forms that a learned potential proposed, at 25 °C. Any CCSD(T) has ωB97M-V's outer waters. All methods share their arrangements, which scatter by about 6 kJ/mol a solute, so small differences between members may be chance. Against 553 binding constants that were measured, or follow from measured constants, ωB97M-V's values with 12 outer waters were 2.5 powers of ten off on average (50% of their mean size), with a mean error of +1.8. The other methods' average misses were: PBE0-D3(BJ) 3.3, r²SCAN-D4 2.9, CCSD(T) 2.5 (on 131). Between like-charged cases that differ only in the ion or the ligand, the 2741 changes were off by 67% of their measured mean size, and 92% of the 1754 of a power of ten or more had the right sign. Within one oxidation state, the 2708 changes were off by 67% of their measured mean size, and 92% of the 1736 of a power of ten or more had the right sign. The check of ωB97M-V, whose marks were 2 powers of ten, 50% and 85%, was missed."], "members": [{"member": "Co", "note": "[Co(H₂O)₆]²⁺ + CH₄N₂S ⇌ [Co(CH₄N₂S)(H₂O)₅]²⁺ + H₂O. Its record lists a doubt.", "ωB97M-V": 0.0, "PBE0-D3(BJ)": 0.1, "r²SCAN-D4": 0.1}, {"member": "Ni", "note": "[Ni(H₂O)₆]²⁺ + CH₄N₂S ⇌ [Ni(CH₄N₂S)(H₂O)₅]²⁺ + H₂O. Its record lists a doubt.", "ωB97M-V": 1.5, "PBE0-D3(BJ)": 2.8, "r²SCAN-D4": 2.5}, {"member": "Cu", "note": "[Cu(H₂O)₆]²⁺ + CH₄N₂S ⇌ [Cu(CH₄N₂S)(H₂O)₅]²⁺ + H₂O. Its record lists a doubt.", "ωB97M-V": 3.0, "PBE0-D3(BJ)": 3.9, "r²SCAN-D4": 4.6}, {"member": "Zn", "note": "[Zn(H₂O)₆]²⁺ + CH₄N₂S ⇌ [Zn(CH₄N₂S)(H₂O)₅]²⁺ + H₂O. Its record lists a doubt.", "ωB97M-V": -0.8, "PBE0-D3(BJ)": 0.0, "r²SCAN-D4": -0.8, "CCSD(T)": -1.3}], "agreement": {"margin": 0.5, "all methods": {"on_each_member's_sign": {"agree": 2, "disagree": 0, "too_close_to_tell": 2}, "on_each_pair's_order": {"agree": 5, "disagree": 0, "too_close_to_tell": 1}}, "PBE0-D3(BJ) against ωB97M-V": {"on_each_member's_sign": {"agree": 2, "disagree": 0, "too_close_to_tell": 2}, "on_each_pair's_order": {"agree": 5, "disagree": 0, "too_close_to_tell": 1}, "mean_difference": 0.775, "mean_absolute_difference_as_percent_of_the_mean_size": 58.5, "mean_absolute_difference_in_changes_between_members_as_percent_of_their_mean_size": 28.7}, "r²SCAN-D4 against ωB97M-V": {"on_each_member's_sign": {"agree": 3, "disagree": 0, "too_close_to_tell": 1}, "on_each_pair's_order": {"agree": 6, "disagree": 0}, "mean_difference": 0.675, "mean_absolute_difference_as_percent_of_the_mean_size": 50.9, "mean_absolute_difference_in_changes_between_members_as_percent_of_their_mean_size": 44.2}}}, {"quantity": "log₁₀ K of binding, with no outer waters", "methods_and_checks": ["Single points in def2-TZVPD and SMD water, with any CCSD(T) in a local approximation (DLPNO) and near its basis limit, on B3LYP-D4's structures and vibrations of the lowest forms that a learned potential proposed, at 25 °C. Each species' form was chosen by ωB97M-V, allowing for outer waters, and so needn't be its lowest without them, or in another method. Against 553 binding constants that were measured, or follow from measured constants, ωB97M-V's values with no outer waters were 9.3 powers of ten off on average (185% of their mean size), with a mean error of +9.3. The other methods' average misses were: PBE0-D3(BJ) 10.0, r²SCAN-D4 10.1, LC-ωPBE-D3(BJ) 10.4, CCSD(T) 9.1 (on 188). Between like-charged cases that differ only in the ion or the ligand, the 2741 changes were off by 121% of their measured mean size, and 93% of the 1754 of a power of ten or more had the right sign. Within one oxidation state, the 2708 changes were off by 120% of their measured mean size, and 93% of the 1736 of a power of ten or more had the right sign. The check of ωB97M-V, whose marks were 2 powers of ten, 50% and 85%, was missed."], "members": [{"member": "Co", "note": "[Co(H₂O)₆]²⁺ + CH₄N₂S ⇌ [Co(CH₄N₂S)(H₂O)₅]²⁺ + H₂O. Its record lists a doubt.", "ωB97M-V": 0.0, "PBE0-D3(BJ)": 1.2, "r²SCAN-D4": 1.1, "LC-ωPBE-D3(BJ)": 1.6}, {"member": "Ni", "note": "[Ni(H₂O)₆]²⁺ + CH₄N₂S ⇌ [Ni(CH₄N₂S)(H₂O)₅]²⁺ + H₂O. Its record lists a doubt.", "ωB97M-V": 0.7, "PBE0-D3(BJ)": 1.9, "r²SCAN-D4": 1.7, "LC-ωPBE-D3(BJ)": 2.5}, {"member": "Cu", "note": "[Cu(H₂O)₆]²⁺ + CH₄N₂S ⇌ [Cu(CH₄N₂S)(H₂O)₅]²⁺ + H₂O. Its record lists a doubt.", "ωB97M-V": 2.6, "PBE0-D3(BJ)": 4.3, "r²SCAN-D4": 5.1, "LC-ωPBE-D3(BJ)": 5.0}, {"member": "Zn", "note": "[Zn(H₂O)₆]²⁺ + CH₄N₂S ⇌ [Zn(CH₄N₂S)(H₂O)₅]²⁺ + H₂O. Its record lists a doubt.", "ωB97M-V": -0.6, "PBE0-D3(BJ)": 0.5, "r²SCAN-D4": -0.3, "LC-ωPBE-D3(BJ)": 0.8, "CCSD(T)": -1.1}], "agreement": {"margin": 0.5, "all methods": {"on_each_member's_sign": {"agree": 2, "disagree": 1, "too_close_to_tell": 1}, "on_each_pair's_order": {"agree": 6, "disagree": 0}}, "PBE0-D3(BJ) against ωB97M-V": {"on_each_member's_sign": {"agree": 2, "disagree": 0, "too_close_to_tell": 2}, "on_each_pair's_order": {"agree": 6, "disagree": 0}, "mean_difference": 1.3, "mean_absolute_difference_as_percent_of_the_mean_size": 133.3, "mean_absolute_difference_in_changes_between_members_as_percent_of_their_mean_size": 17.5}, "r²SCAN-D4 against ωB97M-V": {"on_each_member's_sign": {"agree": 2, "disagree": 0, "too_close_to_tell": 2}, "on_each_pair's_order": {"agree": 6, "disagree": 0}, "mean_difference": 1.22, "mean_absolute_difference_as_percent_of_the_mean_size": 125.6, "mean_absolute_difference_in_changes_between_members_as_percent_of_their_mean_size": 65.0}, "LC-ωPBE-D3(BJ) against ωB97M-V": {"on_each_member's_sign": {"agree": 2, "disagree": 1, "too_close_to_tell": 1}, "on_each_pair's_order": {"agree": 6, "disagree": 0}, "mean_difference": 1.8, "mean_absolute_difference_as_percent_of_the_mean_size": 184.6, "mean_absolute_difference_in_changes_between_members_as_percent_of_their_mean_size": 31.1}}}, {"quantity": "the product's shortest bond from the centre to that ligand, in Å", "methods_and_checks": ["B3LYP-D4 in C-PCM water, with no outer waters. Each species' form was chosen by ωB97M-V, allowing for outer waters, and so needn't be its lowest without them, or in another method."], "members": [{"member": "Co", "note": "In [Co(CH₄N₂S)(H₂O)₅]²⁺.", "B3LYP-D4": 2.43}, {"member": "Ni", "note": "In [Ni(CH₄N₂S)(H₂O)₅]²⁺.", "B3LYP-D4": 2.42}, {"member": "Cu", "note": "In [Cu(CH₄N₂S)(H₂O)₅]²⁺.", "B3LYP-D4": 2.339}, {"member": "Zn", "note": "In [Zn(CH₄N₂S)(H₂O)₅]²⁺.", "B3LYP-D4": 2.429}]}]}